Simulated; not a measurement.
{"formula": "Rb2MnFeCl6", "space_group": "Immm", "property": "magnetic ground state among collinear orders", "method": {"name": "r²SCAN+U+rVV10 (U = 1.7 eV on Mn and 2.5 eV on Fe)", "program": "dft", "known_error": "On oxides and halides with a U in our tests, it told rightly whether a magnet has a net moment or is an antiferromagnet in 158 of 184, missed measured ordered moments by 0.3 μB on average, and gave an order to 10 of 11 that really have none. Its competing phases and elements may have used any of our builds. Put on one zero, their energies agreed within 0.13 meV per atom in nine of ten, but about one magnetic run in fifty ended in another state."}, "notes": ["The moments are spins alone, and a site's is that within a sphere whose radius is about 0.4 of its atom's shortest bond.", "In our tests on five chlorides and bromides, the gap in r²SCAN with a U was up to 1.5 eV too narrow.", "With a U, an order of the d orbitals can distort a crystal far more than it really does."], "caution": "Some of these results are doubtful; see the notes after them.", "values": {"magnetic_order": "ferrimagnetic", "kind_of_order_is_decided_in_this_method": true, "net_moment_μB_per_formula_unit": 1.0, "magnetisation_T": 0.047, "site_moments_μB": {"Mn": 4.43, "Fe": -3.57}, "list_of_orders": [{"order": "the ground state's order (spins opposed in all of the Fe–Mn pairs at 4.99 Å, all at 5.01 Å and none of the Mn–Mn pairs at 7.04 Å)", "energy_meV_per_magnetic_atom": -53}, {"order": "spins opposed in all of the Fe–Mn pairs at 4.99 Å, none at 5.01 Å and none of the Mn–Mn pairs at 7.04 Å", "energy_meV_per_magnetic_atom": -41}, {"order": "spins opposed in half of the Fe–Mn pairs at 4.99 Å, all at 5.01 Å and all of the Mn–Mn pairs at 7.04 Å", "energy_meV_per_magnetic_atom": -39}, {"order": "parallel spins", "energy_meV_per_magnetic_atom": 0}]}, "structure": {"cell": {"a": 7.012, "b": 7.061, "c": 9.996}, "sites": [["Rb", "4i", 0, 0, 0.2509], ["Mn", "2b", 0, 0.5, 0.5], ["Fe", "2d", 0.5, 0, 0.5], ["Cl", "4j", 0.5, 0, 0.2501], ["Cl", "8n", 0.2467, 0.2522, 0]], "relaxed_in": "r²SCAN+U+rVV10 (U = 1.7 eV on Mn and 2.5 eV on Fe)", "starting_structure": "a calculated one from the Alexandria database"}, "ground_state": {"method": "r²SCAN+U+rVV10", "program": "dft", "energy_above_hull_meV_per_atom": 4}, "notes_on_the_results": {"notes": ["By their coarse meshes of k-points, the list's energies can be several meV off.", "The crystal's structure is within 0.1 Å of space group Fm-3m.", "The crystal's relaxation began in space group Fm-3m with 10 atoms in the primitive cell, and didn't keep that symmetry.", "Spins are opposed in all of the Fe–Mn pairs at 4.98 Å and in all at 5.00 Å. The pairs that Cl bridges at over 140° are Fe–Cl–Mn at 4.98 Å (180°) and 5.00 Å (180°), all opposed.", "This is the lowest state found from eight collinear starts. The list's distances and energies, per Mn or Fe atom, are from rougher runs with fewer k-points, on the structure relaxed from parallel spins. With the two compared states relaxed and with the full k-points, this state lies 55 meV per Mn or Fe atom below parallel spins. The list leaves out further states, from −30 up.", "The electrons with a U may settle in several states, and this is the lowest that a search found in this cell. The orbitals with a U have less symmetry than the starting structure, and the atoms were free to follow. A run that starts from free atoms' orbitals, with high parallel spins, ends instead in a metal. That lies 112 meV per atom above the lowest state that a search of the orbitals finds, with both on a starting guess that a learned potential had relaxed and DFT hadn't."]}}